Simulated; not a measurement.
{"formula": "Y4GeS3", "space_group": "I4/mmm", "property": "plasma frequency and Fermi velocity", "method": {"name": "r²SCAN", "program": "The DFT code and BoltzTraP2 26.3.1", "known_error": "In our tests on 28 metals, its plasma frequencies missed the measured ones by 13% in the median and were mostly too high, most of all in the magnets Fe and FeSn, at 1.7 and 2.6 times the measured."}, "notes": ["BoltzTraP2 interpolated the bands from 278 irreducible k-points. The sums over the Fermi surface are at 300 K, without spin–orbit coupling. The plasma frequency is Drude's, unscreened. All electrons are taken to have one mean free path λ, which isn't calculated. Correlations that make electrons heavier are left out."], "caution": "The crystal's structure or ground state is in some doubt; see the notes after the results.", "structure": {"cell": {"a": 5.625, "c": 11.271}, "sites": [["Y", "4c", 0, 0.5, 0], ["Y", "4e", 0, 0, 0.2488], ["Ge", "2a", 0, 0, 0], ["S", "2b", 0, 0, 0.5], ["S", "4d", 0, 0.5, 0.25]], "relaxed_in": "r²SCAN", "starting_structure": "a calculated one from the Alexandria database"}, "values": {"plasma_frequency_eV": 4.57, "rms_fermi_velocity_1e5_m_per_s": 7.58, "resistivity_times_mean_free_path_1e-16_ohm_m2": 18.3, "lowest_plasma_frequency_eV": 4.26, "highest_plasma_frequency_eV": 4.72, "resistivity_times_mean_free_path_along_best_axis_1e-16_ohm_m2": 17.4, "resistivity_times_mean_free_path_along_worst_axis_1e-16_ohm_m2": 20.2}, "ground_state": {"method": "r²SCAN", "program": "dft", "energy_above_hull_meV_per_atom": 0, "magnetic_order": "none"}, "notes_on_the_results": {"notes": ["The plasma frequency is 4.72 eV in the ab plane and 4.26 along c, with a root mean square of 4.57. On their own k-mesh, these sums have 0.31 states per eV and atom at the Fermi level.", "The resistivity times λ is 17.4 × 10⁻¹⁶ Ω m² in the ab plane and 20.2 along c, with a harmonic mean of 18.3.", "The remaining notes are on the crystal's structure and ground state.", "Learned potentials relaxed some other structures of this formula and put them higher, and DFT didn't calculate them, so one may still be lower."]}, "run_times": {"this_property": ["r²SCAN single point with band energies, 2 runs (8 atoms, 245 k-points): 15 s (bands at 46 k-points) and 17 s (bands at 114 k-points) on 4 vCPUs (AMD EPYC).", "r²SCAN single point with band energies, 3 runs (8 atoms, 245 k-points): from 9 s (bands at 320 k-points) to 14 s (bands at 278 k-points) on 16 vCPUs (AMD EPYC), summing to 35 s.", "BoltzTraP2, band interpolation and Boltzmann transport, 3 runs (8 atoms, 4 bands): from 6 s (46 irreducible k-points) to 7 s (114 irreducible k-points) on 4 vCPUs (Intel Xeon), summing to 19 s.", "Together these used 13 vCPU-minutes."]}}